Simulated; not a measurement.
{"formula": "KHg2MnCl8", "space_group": "P-1", "property": "orbital make-up of the electronic states", "method": {"name": "r²SCAN+U+rVV10 (U = 1.7 eV on Mn), with Löwdin's projections of the states", "program": "our DFT code", "known_error": "In our tests on eleven compounds of Cr to Ni, VASP's U, which acts on other orbitals than our DFT code's, gave the d states 1 to 9 points more of the valence edge, in one made the lowest empty state another band's, and moved the d states' centre up by up to 0.4 eV and the anion's p down by up to 0.6 in the five where those were compared, while another choice of orbitals often changes a share by 10 to 60% of itself."}, "notes": ["Our DFT code projects the states on free atoms' orbitals, made orthogonal by Löwdin's method, and our own script averages over energy, so counts and shares are approximate.", "A shell's centre is the mean energy of the middle 80% of its filled states, over all its element's atoms, and its marks are the means around their 10% and 90% points. Its count includes its share of the bonds, so a formally empty shell has one too.", "Energies are from the valence-band top, and states are counted down to −12 eV, or −17 for K 3p, Hg 5d and Cl 3p. A shell may have gaps between its marks, so its centre is a mean and needn't be a level. Weight in a distant band can pull a mark far out, and the centre too.", "The U lowers the filled states of the shell that it acts on and raises the empty ones, so these figures depend on its size.", "The shares of the highest filled and the lowest empty state are means over any states that are degenerate with them. Those within 0.3 eV can differ, since a flatter band nearby can outweigh that state.", "The rest of the states lies in shells that aren't named, such as most elements' outer s, or in no orbital, as between the atoms. Most metals' empty p shells aren't projected on, so their neighbours' counts and shares take in part of that weight.", "These states are calculated without spin–orbit coupling, which would split Hg 5d.", "The remaining notes are on the crystal's structure and ground state.", "In our tests on five chlorides and bromides, the gap in r²SCAN with a U was up to 1.5 eV too narrow.", "r²SCAN+U+rVV10 can choose the wrong magnetic order, or give one to a crystal that really has none."], "caution": "The crystal's structure or ground state is in some doubt; see the notes after the results.", "values": {"filled_shells": {"K 3p": {"electrons_per_atom": 6.0, "centre_eV": -11.78, "lower_mark_eV": -11.8, "upper_mark_eV": -11.7}, "Hg 5d": {"electrons_per_atom": 10.0, "centre_eV": -5.33, "lower_mark_eV": -5.7, "upper_mark_eV": -3.3}, "Mn 3d": {"electrons_per_atom": 5.1, "centre_eV": -3.53, "lower_mark_eV": -4.6, "upper_mark_eV": -1.3}, "Cl 3p": {"electrons_per_atom": 5.5, "centre_eV": -1.82, "lower_mark_eV": -4.3, "upper_mark_eV": -0.5}}, "shares_within_0.3_eV_of_the_valence_band_top_percent": {"Cl 3p": 84, "Mn 3d": 9, "Hg 5d": 6, "the rest": 1}, "shares_within_0.3_eV_of_the_conduction_band_bottom_percent": {"Cl 3p": 59, "Mn 3d": 38, "the rest": 3}, "shares_of_the_highest_filled_state_percent": {"Cl 3p": 79, "Mn 3d": 15, "Hg 5d": 4, "the rest": 1}, "shares_of_the_lowest_empty_state_percent": {"Cl 3p": 58, "Mn 3d": 39, "the rest": 3}}, "structure": {"cell": {"a": 6.326, "b": 6.145, "c": 8.748, "alpha": 112.15, "beta": 92.32, "gamma": 102.2}, "sites": [["K", "1a", 0, 0, 0], ["Hg", "2i", 0.4733, 0.7227, 0.225], ["Mn", "1b", 0, 0, 0.5], ["Cl", "2i", 0.0719, 0.6658, 0.224], ["Cl", "2i", 0.2232, 0.8884, 0.6623], ["Cl", "2i", 0.2925, 0.2682, 0.4801], ["Cl", "2i", 0.4929, 0.284, 0.089]], "relaxed_in": "r²SCAN+U+rVV10 (U = 1.7 eV on Mn)", "starting_structure": "a calculated one from the Alexandria database"}, "ground_state": {"method": "r²SCAN+U+rVV10", "program": "our DFT code", "energy_above_hull_meV_per_atom": 45, "magnetic_order": "antiferromagnetic"}, "notes_on_the_results": {"notes": ["The highest energy at which K 3p holds most of the states is −11.71 eV, and the next band begins 5.90 eV above that.", "The remaining notes are on the crystal's structure and ground state.", "The crystal's relaxation moved far from the starting structure.", "The electrons with a U may settle in several states, and this is the lowest that a search found in this cell."]}, "run_times": {"this_property": ["Our DFT code, r²SCAN+U+rVV10 single point with density of states (24 atoms, 45 k-points, 360-point k-mesh for the density of states, spin-polarised): 93 s on 16 vCPUs (AMD EPYC)."]}}